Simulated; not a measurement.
{"formula": "Ti3SnO8", "space_group": "P2", "property": "refractive index and optical absorption", "method": {"name": "r²SCAN by independent particles, moved to HSE06's gap, without excitons, local fields, phonons or spin–orbit coupling", "program": "dft", "known_error": "In our tests on 54 crystals with direct gaps over 1.2 eV, it missed the refractive index measured below the gap by 3% on average, while Abbe numbers were about a quarter too high, and absorption near the edge was often only half the measured."}, "notes": ["The onsets share the error of HSE06's gap. In our tests on 35 oxides of early transition metals to which it gave over 4 eV, HSE06's gap was always wider than the measured one, mostly an edge of absorption, by 1.0 eV on average.", "Coordinates of k are in the reciprocal axes of the conventional cell.", "The remaining notes are on the crystal's structure and ground state.", "The gap in r²SCAN is typically 20 to 30% too narrow, by our tests."], "structure": {"cell": {"a": 4.599, "b": 5.589, "c": 4.97, "beta": 90.49}, "sites": [["Ti", "1a", 0, 0, 0], ["Ti", "1b", 0, 0.658, 0.5], ["Ti", "1c", 0.5, 0.5131, 0], ["Sn", "1d", 0.5, 0.1578, 0.5], ["O", "2e", 0.2188, 0.9296, 0.6772], ["O", "2e", 0.2324, 0.7054, 0.175], ["O", "2e", 0.2651, 0.2091, 0.155], ["O", "2e", 0.2694, 0.4453, 0.6739]], "relaxed_in": "r²SCAN", "starting_structure": "a calculated one from the Alexandria database"}, "values": {"refractive_index_at_long_wavelengths": 2.28, "electronic_permittivity": 5.2, "refractive_index_at_589_nm": 2.36, "refractive_index_at_589_nm_by_polarisation": {"along b": 2.28, "nearly perpendicular to the ab plane": 2.39, "at 10° from a": 2.42}, "birefringence_at_long_wavelengths": 0.121, "birefringence_at_589_nm": 0.145, "abbe_number": 21, "onset_of_direct_absorption_at_1_per_μm_eV": 4.29, "onset_above_band_gap_eV": 0.27, "onset_of_direct_absorption_at_10_per_μm_eV": 4.38, "direct_absorption_at_589_nm_per_μm": 0, "efficiency_of_an_ideal_solar_cell_0.5_μm_thick_by_direct_absorption_percent": 0.0}, "ground_state": {"method": "r²SCAN", "program": "dft", "energy_above_hull_meV_per_atom": 23, "magnetic_order": "none"}, "notes_on_the_results": {"notes": ["Every transition is moved up by 1.17 eV, which makes the least direct gap 4.17 eV, as in HSE06. The band gap in HSE06 is 4.01 eV, and without phonons nothing is absorbed between the two.", "The transition across r²SCAN's least direct gap, at the zone-boundary point k = (0, 0, 0.5), is forbidden or nearly so: its Kane energy 2|p|²/m is under 0.01 eV. The first transition at that point whose mean Kane energy is 1 eV or more lies 1.91 eV higher.", "Some polarisation reaches 1 per μm at 4.26 eV, and at 4.37 eV all of them do, a spread of 0.12 eV. The first polarisation lies along a and the last along b, 90° apart.", "Up to 11 eV, the mean ε₂, smoothed, has peaks of 9.1 at 5.8 eV and 6.6 at 9.0 eV."]}, "run_times": {"this_property": ["HSE06 single point with band energies (12 atoms, 72 k-points, bands at 2 k-points): 22 s on 16 vCPUs (AMD EPYC).", "r²SCAN single point with independent-particle optics, 2 runs (12 atoms, 150 k-points): 27 s (1 k-point for the optics, 33 empty bands) and 3.4 min (46 empty bands) on 4 vCPUs (AMD EPYC).", "Together these used 21 vCPU-minutes."]}}